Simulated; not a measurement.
{"material": "A free film of tetragonal (P4₂/nmc) HfO2 with (001) faces, 8 layers of cations thick, at its crystal's own lattice, with 2 × (O replaced by 2 F) on each face of the cell", "series": ["A free film of tetragonal (P4₂/nmc) HfO2 with (001) faces, 8 layers of cations thick, at its crystal's own lattice, with both faces ended alike. What changes is the ending.", "A free film of tetragonal (P4₂/nmc) HfO2 with (001) faces, at its crystal's own lattice, with 2 × (O replaced by 2 F) on each face of the cell. What changes is the thickness.", "A free film of HfO2 with faces that come from the fluorite cube's {100}, 8 layers of cations thick, at its crystal's own lattice, with 2 × (O replaced by 2 F) on each face of the cell. What changes is the phase and its face.", "A free film of a compound in the phase tetragonal (P4₂/nmc) with (001) faces, 8 layers of cations thick, at its crystal's own lattice, with 2 × (O replaced by 2 F) on each face of the cell. What changes is the compound."], "method": "Plane-wave PAW DFT in VASP 6.6.1, with static nuclei and a 600 eV cutoff, on a neutral periodic film of Hf16O28F8 with 14 Å of vacuum and a dipole correction. It was cut from the crystal's r²SCAN+rVV10 structure (indexed on a cell of 3.565, 3.565 and 5.157 Å at 90.0°, 90.0° and 90.0°), with a face of 5.042 × 5.042 Å at 90.0°. Energies are on a 2×2 k-mesh that is shifted off Γ. Levels are on a 2×2 one with Γ, which can miss a band's edge, and so are HSE06's energies, as differences from r²SCAN+rVV10's. One-shot HSE06 is HSE06's energy and levels on r²SCAN+rVV10's orbitals, without self-consistency. There is no vibrational energy, substrate or electrode. The learned potential PET-MAD, with an electrostatic term of ours, relaxed 519 arrangements of a face on 1 cut of the crystal, with the inside held, and then 35 whole films. It also relaxed 1 start made from the forms that like films take at another thickness or strain, in a smaller cell or in a like compound. This film comes from such a start. With steps from PET-MAD, r²SCAN+rVV10 relaxed 6 structures, and this is the lowest that keeps the phase. The others ended -0.64, -0.65, -0.70, -1.47 and -1.47 eV from it. One that only DFT keeps may have little or no barrier against leaving its phase. No larger cell was searched, and no other phase unless this film or a like one fell into it. Every atom was free, with no symmetry. The other functionals' values are single points on that structure and on its crystal's. By our own marks, a film keeps its phase if at most a twentieth of its middle layers' bonds break, as few are new, and as vectors they lie within 0.3 Å of the crystal's on average, and keep 40% of the differences between their lengths. A bond that moves by over 1.2 Å counts as broken.", "known_errors": ["We have no measured energy for this sort of ending.", "The crystals' ionisation energies in HSE06, one-shot or self-consistent, against 9 from photoemission on oxides and GaN: 7% off on average (our mark is 10%), and 3 are too large in size; the changes between them are 71% off (mark 50%), and 24 of 27 go the right way. This missed our marks.", "A search with twice the effort, from another seed, found a lower form, by over 0.02 J/m², in 3 of 34 films with an ending or moved ions that keep their phase. The largest gain was 0.09 J/m², or 8% of their mean surface energy.", "The records give the forms so found, but a film with no such start may have missed as much.", "In PBEsol, Quantum ESPRESSO's energies for each area differ from VASP's by 1.1% on average, in 82 of our bare films.", "On average over the 348 of our bare HfO2 films that had both, one-shot HSE06 differs from self-consistent HSE06 by 0.3% in the energy for each area, +0.05 eV (+0.6%) in the ionisation energy and +0.13 eV (+2.5%) in the gap.", "Another code, our DFT code, with its own PAW files, puts the polar, antipolar and tetragonal crystals' r²SCAN+rVV10 energies over the monoclinic's within 2.1 meV per cation of VASP's, and within 3.5%."], "doubts": ["Some of these results are doubtful; see the notes after them."], "thickness_at_the_crystal's_density_nm": 2.06, "r²SCAN+rVV10_phase": "Of the 80 bonds that its middle has as cut, it has broken 0, and it has made 0 new. As vectors they lie 0.09 Å from the crystal's, and have 82% of the differences between their lengths. The coordination there is 7.1. So it keeps its phase. It is only metastable, as another film that was found lies 1.47 eV a cell (92 meV per cation) lower in r²SCAN+rVV10, at the same lattice. Of the 80 bonds that that one's middle has as cut, it has broken 0, and it has made 0 new. As vectors they lie 0.33 Å from the crystal's, and have -1% of the differences between their lengths. The coordination there is 7.2. So it has left its phase, as it was cut. Of the compound's crystals that we calculated, each turned and strained to fit, the nearest to its middle is tetragonal (P4₂/nmc), with the atoms a root-mean-square 0.03 Å off, and the next is cubic P-43m (the rhombohedral R3m phase before any strain), at 0.15 Å. So it may be the same phase turned or shifted.", "energies": {"about": "The film's energy over that of its crystal and the gases, for the area of its two faces, so it's their mean. The cell takes up 8 HF and gives off 4 H2O, as free molecules at 0 K.", "surface_energy_J_per_m2": {"r²SCAN+rVV10": -0.823, "r²SCAN": -0.969, "PBEsol": -0.726, "LDA": -0.95, "one-shot HSE06": -0.763, "HSE06": -0.764}, "the_compound's_usual_phase": "monoclinic (P2₁/c)", "the_film's_energy_over_that_phase's_crystal_and_the_gases_meV_per_cation": {"r²SCAN+rVV10": -35.6, "r²SCAN": -44.6, "PBEsol": -9.1, "LDA": -73.8, "one-shot HSE06": 4.1, "HSE06": 3.2}, "its_own_crystal's_part_of_that_meV_per_cation": {"r²SCAN+rVV10": 127.8, "r²SCAN": 147.5, "PBEsol": 134.8, "LDA": 114.6, "one-shot HSE06": 155.5, "HSE06": 154.7}, "coverage": "7.87 × (O replaced by 2 F) per nm²", "energy_of_the_change_from_the_bare_film_eV": {"for": "each (O replaced by 2 F)", "r²SCAN+rVV10": -2.063, "r²SCAN": -1.948, "PBEsol": -1.723, "LDA": -2.146, "one-shot HSE06": -1.665, "HSE06": -1.663, "methods_agree_on_the_sign": "yes"}}, "r²SCAN+rVV10_stress": {"about": "The film's stress beyond its crystal's, as the mean of its two faces. It's positive where a face would shrink, and x is along the cell's first axis.", "surface_stress_N_per_m": {"xx": -2.05, "yy": -2.03, "xy": -0.3}}, "levels_eV": {"the_top's_vacuum_over_the_bottom's": {"r²SCAN+rVV10": 0.0, "r²SCAN": 0.0, "PBEsol": 0.0, "LDA": 0.0, "HSE06": 0.0}, "about_the_edges": "Against the vacuum beside each face. The film's own edges are its last filled and first empty levels, wherever in the film they lie. The crystal's edges are those of the bulk, placed by the mean potential at the middle layers' cations, so they leave out surface states and confinement.", "the_film's_own_edges": {"r²SCAN+rVV10": {"top": {"ionisation_energy": 8.3, "electron_affinity": 3.61}, "bottom": {"ionisation_energy": 8.3, "electron_affinity": 3.6}, "gap": 4.69}, "one-shot HSE06": {"top": {"ionisation_energy": 9.1, "electron_affinity": 3.12}, "bottom": {"ionisation_energy": 9.1, "electron_affinity": 3.12}, "gap": 5.98}, "HSE06": {"top": {"ionisation_energy": 9.12, "electron_affinity": 3.32}, "bottom": {"ionisation_energy": 9.11, "electron_affinity": 3.31}, "gap": 5.8}}, "the_crystal's_edges": {"r²SCAN+rVV10": {"top": {"ionisation_energy": 8.78, "electron_affinity": 3.61}, "bottom": {"ionisation_energy": 8.77, "electron_affinity": 3.61}, "gap": 5.17}, "one-shot HSE06": {"top": {"ionisation_energy": 9.49, "electron_affinity": 3.14}, "bottom": {"ionisation_energy": 9.49, "electron_affinity": 3.14}, "gap": 6.35}, "HSE06": {"top": {"ionisation_energy": 9.59, "electron_affinity": 3.34}, "bottom": {"ionisation_energy": 9.59, "electron_affinity": 3.34}, "gap": 6.25}}, "change_in_the_crystal's_ionisation_energy_from_the_bare_film_as_the_faces'_mean": {"r²SCAN+rVV10": 0.43, "one-shot HSE06": 0.43, "HSE06": 0.5, "methods_agree_on_the_sign": "yes"}}, "r²SCAN+rVV10_structure": {"about": "Coordinations are Hoppe's effective ones, with their weighted bond lengths. An anion's charge is Bader's, with its hydrogens'. A face's anions are those down to 1.2 Å under its outer layer of cations.", "space_group_within_0.05_A": "P1", "its_cut_leaves_two_like_faces": true, "the_crystal": {"coordination": 6.8, "bond_A": 2.143, "bader_charge_e": 2.67, "anions": ["8 O on 4 cations at 2.21 Å, -1.33 e"]}, "layers_of_cations_from_the_top": {"coordination": [6.5, 7.0, 7.1, 7.1, 7.1, 7.1, 7.0, 6.5], "bond_A": [2.076, 2.147, 2.154, 2.155, 2.154, 2.154, 2.147, 2.076], "bader_charge_e": [2.7, 2.68, 2.68, 2.68, 2.68, 2.68, 2.68, 2.7]}, "spacings_between_them_A": [2.772, 2.55, 2.561, 2.564, 2.561, 2.55, 2.772], "their_changes_from_the_crystal's_percent": [7.5, -1.1, -0.7, -0.5, -0.7, -1.1, 7.5], "each_face's_anions_and_any_foreign_ones_inside": {"top": ["3 F on 2 cations at 2.09 Å, -0.74 e", "1 O on 2 cations at 1.93 Å, -1.16 e"], "bottom": ["3 F on 2 cations at 2.09 Å, -0.74 e", "1 O on 2 cations at 1.93 Å, -1.16 e"], "inside": ["2 F on 3 cations at 2.23 Å, -0.80 e"]}, "cell_A": [[5.042, 0.0, 0.0], [0.0, 5.042, 0.0], [0.0, 0.0, 34.7]], "fractional_positions": {"F": "0.7522 0.7741 0.7990; 0.8629 0.2798 0.7836; 0.3906 0.1575 0.7786; 0.1423 0.2114 0.7201; 0.7876 0.3577 0.2798; 0.8421 0.1096 0.2213; 0.7198 0.6374 0.2163; 0.2255 0.7480 0.2010", "O": "0.2512 0.6582 0.7917; 0.7921 0.7781 0.7270; 0.2858 0.7287 0.7188; 0.6570 0.3095 0.7119; 0.7159 0.7668 0.6532; 0.2561 0.2696 0.6530; 0.2142 0.7624 0.6430; 0.7596 0.2764 0.6407; 0.7421 0.7649 0.5803; 0.2270 0.2683 0.5796; 0.2428 0.7643 0.5681; 0.7249 0.2691 0.5674; 0.7299 0.7647 0.5065; 0.2359 0.2691 0.5062; 0.2298 0.7668 0.4938; 0.7361 0.2671 0.4936; 0.7309 0.7751 0.4327; 0.2350 0.2587 0.4319; 0.7307 0.2733 0.4203; 0.2351 0.7594 0.4199; 0.7233 0.7411 0.3593; 0.2371 0.2861 0.3570; 0.7300 0.2446 0.3469; 0.2326 0.7842 0.3469; 0.6900 0.8431 0.2881; 0.2706 0.2145 0.2812; 0.2213 0.7082 0.2730; 0.3414 0.2491 0.2083", "Hf": "0.0548 0.9326 0.7663; 0.5483 0.5229 0.7619; 0.4816 0.0067 0.6849; 0.9700 0.5171 0.6835; 0.4815 0.5140 0.6113; 0.9877 0.0169 0.6102; 0.9826 0.5176 0.5373; 0.4835 0.0172 0.5366; 0.9837 0.0168 0.4632; 0.4823 0.5175 0.4629; 0.9829 0.5131 0.3899; 0.4859 0.0189 0.3886; 0.4823 0.5302 0.3165; 0.9927 0.0186 0.3151; 0.4767 0.9518 0.2381; 0.0668 0.4454 0.2337"}}, "notes_on_the_results": {"doubts": ["Any faces with which it leaves its phase are passed over, so its faces needn't be those that it has at other thicknesses.", "No barrier towards the lower film was calculated, so this one may only rest on a shoulder on the way there."]}, "run_times": ["a crystal's r²SCAN+rVV10 relaxation in VASP, with steps from PET-MAD, 6 runs (12 atoms): 264 to 519 s each on 8 vCPUs (AMD EPYC).", "a search of the faces with the learned potential PET-MAD, 5 runs (48 to 52 atoms): 180 to 312 s each on 16 vCPUs (AMD EPYC, Intel Xeon).", "a film's r²SCAN+rVV10 relaxation in VASP, with steps from PET-MAD, 10 runs (48 to 52 atoms): 626 to 2,249 s each on 16 vCPUs (AMD EPYC).", "relaxations with the learned potential PET-MAD, 3 runs (48 to 52 atoms): 42 to 65 s each on 8 vCPUs (AMD EPYC).", "a film's single points in VASP, in r²SCAN+rVV10, r²SCAN, PBEsol and the LDA, with Bader's charges by critic2, 2 runs (48 to 52 atoms): 912 to 1,007 s each on 16 vCPUs (AMD EPYC, Intel Xeon).", "a film's one-shot HSE06 single point in VASP, after one in r²SCAN+rVV10, 2 runs (48 to 52 atoms): 484 to 830 s each on 16 vCPUs (AMD EPYC).", "a film's HSE06 single point in VASP, after one in r²SCAN+rVV10, 2 runs (48 to 52 atoms): 3,938 to 4,294 s each on 32 vCPUs (AMD EPYC, Intel Xeon).", "a crystal's single points in VASP, in r²SCAN+rVV10, r²SCAN, PBEsol and the LDA, with Bader's charges by critic2, 2 runs (12 atoms): 239 to 288 s each on 8 vCPUs (AMD EPYC).", "a crystal's one-shot HSE06 single point in VASP, after one in r²SCAN+rVV10, 3 runs (12 atoms): 135 to 173 s each on 8 vCPUs (AMD EPYC).", "a crystal's HSE06 single point in VASP, after one in r²SCAN+rVV10 (12 atoms): 555 s on 16 vCPUs (AMD EPYC).", "a crystal's HSE06 single point in VASP, after one in r²SCAN+rVV10, 2 runs (12 atoms): 583 to 947 s each on 32 vCPUs (AMD EPYC).", "a crystal's r²SCAN+rVV10 relaxation in VASP, with steps from PET-MAD, 3 runs (12 to 24 atoms): 415 to 482 s each on 16 vCPUs (AMD EPYC).", "a crystal's single points in VASP, in r²SCAN+rVV10, r²SCAN, PBEsol and the LDA, with Bader's charges by critic2 (12 atoms): 176 s on 16 vCPUs (AMD EPYC).", "a molecule's r²SCAN+rVV10 relaxation in VASP, and its single points in the other functionals, 2 runs (2 to 3 atoms): 457 to 496 s each on 16 vCPUs (AMD EPYC)."]}